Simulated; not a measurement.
{"formula": "LiTl4F5", "space_group": "I4/m", "property": "refractive index and optical absorption", "method": {"name": "r²SCAN by independent particles, moved to HSE06's gap, without excitons, local fields, phonons or spin–orbit coupling", "program": "dft", "known_error": "In our tests on 54 crystals with direct gaps over 1.2 eV, it missed the refractive index measured below the gap by 3% on average, while Abbe numbers were about a quarter too high, and absorption near the edge was often only half the measured."}, "notes": ["If p, d or f levels of Tl form a band edge, spin–orbit coupling mixes them, which can brighten a weak or forbidden transition, though not one that parity forbids.", "The onsets share the error of HSE06's gap. In our tests on 150 semiconductors to which it gave 1 to 4 eV, HSE06 missed the measured gap by 0.3 eV on average, and was up to about 1 eV too narrow in ionic ones.", "In our tests on five halides of Tl or Pb, HSE06's gap with the coupling was 0.4 to 1.0 eV narrower than the measured one.", "The remaining notes are on the crystal's structure and ground state.", "Without spin–orbit coupling, the gap in r²SCAN of a halide of Tl or Pb is typically about 10% too narrow.", "With spin–orbit coupling a gap in r²SCAN is usually too narrow, so it needn't be nearer the real one than the gap without."], "caution": "Some of these results are doubtful; see the notes after them.", "structure": {"cell": {"a": 9.671, "c": 3.894}, "sites": [["Li", "2a", 0, 0, 0], ["Tl", "8h", 0.2304, 0.4394, 0], ["F", "2b", 0, 0, 0.5], ["F", "8h", 0.1381, 0.1668, 0]], "relaxed_in": "r²SCAN", "starting_structure": "a calculated one from the Alexandria database"}, "values": {"refractive_index_at_long_wavelengths": 2.06, "electronic_permittivity": 4.26, "refractive_index_at_589_nm": 2.16, "refractive_index_at_589_nm_by_polarisation": {"across c": 2.14, "along c": 2.19}, "birefringence_at_long_wavelengths": 0.037, "birefringence_at_589_nm": 0.046, "abbe_number": 15, "onset_of_direct_absorption_at_1_per_μm_eV": 4.02, "onset_above_band_gap_eV": 0.76, "onset_of_direct_absorption_at_10_per_μm_eV": 4.14, "direct_absorption_at_589_nm_per_μm": 0, "efficiency_of_an_ideal_solar_cell_0.5_μm_thick_by_direct_absorption_percent": 0.1}, "ground_state": {"method": "r²SCAN", "program": "dft", "energy_above_hull_meV_per_atom": 11, "magnetic_order": "none"}, "notes_on_the_results": {"notes": ["Every transition is moved up by 0.40 eV, which makes the least direct gap 3.26 eV, as in HSE06. That is also its band gap.", "The transition across r²SCAN's least direct gap, at Γ, is forbidden or nearly so: its Kane energy 2|p|²/m is under 0.01 eV. The first transition at that point whose mean Kane energy is 1 eV or more lies 0.80 eV higher.", "Direct absorption that is under 1 per μm, but can still matter in a thick piece, begins at the least direct gap of 3.26 eV.", "The polarisations' onsets lie close together: their spread, from where one reaches 1 per μm to where all do, is 0.01 eV.", "Up to 10 eV, the mean ε₂, smoothed by 0.1 eV, has a peak of 8.1 at 5.3 eV.", "Spin–orbit coupling, which is left out, narrows the least direct gap by 0.12 eV, and may move the onsets by as much."]}, "run_times": {"this_property": ["HSE06 single point with band energies (10 atoms, 81 k-points, bands at 4 k-points): 28 s on 16 vCPUs (Intel Xeon).", "r²SCAN single point with independent-particle optics (10 atoms, 80 k-points, 20-point k-mesh for the optics, 82 bands, k·p interpolation between the k-points): 37 s on 4 vCPUs (Intel Xeon).", "r²SCAN single point with independent-particle optics (10 atoms, 80 k-points, 1 k-point for the optics, 18 empty bands): 18 s on 4 vCPUs (Intel Xeon).", "Together these used 11 vCPU-minutes."]}}